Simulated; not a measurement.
{"formula": "Al2SiO5", "space_group": "Pnnm", "property": "point defect", "of": {"defect": "P on Si's site"}, "method": {"name": "DD-RSH-CAM supercell at one k-point, with the atoms held where r²SCAN left them after a search in PBEsol, and corrected for its size", "program": "VASP 6.6.1, with our DFT code for the band gap and the permittivities, and pydefect 0.10.1 for the correction", "known_error": "Seventeen donors' levels were 0.19 eV from measured ones on average, but the six deeper than 0.1 eV were 0.4 off and the worst 1.7."}, "notes": ["Charges from +1 to −1 were calculated, in a supercell of 64 atoms whose images lie 9.6 Å apart. There, at one mean-value k-point, away from Γ, VASP relaxed twelve defect structures with PBEsol, and then, with r²SCAN, the best at each charge that the defect held. A relaxation stops, often at its first step in the second functional, once it is predicted to gain under 4 meV more in the first or 8 meV in the second, and that gain is counted. One that runs out of steps may have up to 50 meV left. The size correction (after Kumagai and Oba) uses a static permittivity of 5.4 to 8.6 by axis.", "VASP then ran DD-RSH-CAM on four of the defect's structures and on the perfect cell, with the atoms held. Those are the states that were stable in r²SCAN or might become so, and the hybrid hasn't tested any other charge. The valence-band top is the perfect cell's highest level, moved by r²SCAN's step from its k-point to the true top, and the gap of 9.4 eV is DD-RSH-CAM's by our DFT code. DD-RSH-CAM's share of exact exchange falls from 100% at short range to 38% at long range, which is the inverse of the crystal's electronic permittivity, and is half way between at 0.3 Å.", "Only the nearest neighbours are listed, so longer bonds may be left out.", "In our tests on nine oxides of Zn, Cd or main-group metals, DD-RSH-CAM's gap was always wider than the measured one, by 0.7 eV on average. So this gap may be too wide, and levels may lie nearer one edge or both than is given.", "The remaining notes are on the crystal's structure and ground state.", "The gap in r²SCAN is typically 20 to 30% too narrow, by our tests."], "caution": "Some of these results are doubtful; see the notes after them.", "structure": {"cell": {"a": 7.791, "b": 7.897, "c": 5.558}, "sites": [["Al", "4e", 0, 0, 0.2418], ["Al", "4g", 0.1297, 0.3612, 0], ["Si", "4g", 0.2462, 0.7484, 0], ["O", "4g", 0.0773, 0.1371, 0], ["O", "4g", 0.1029, 0.5999, 0], ["O", "4g", 0.4247, 0.6376, 0], ["O", "8h", 0.2298, 0.8666, 0.2396]], "relaxed_in": "r²SCAN", "starting_structure": "a measured one from the Crystallography Open Database"}, "values": {"host_band_gap_eV": 9.4, "stable_charges": [1, -1], "transition_levels": [{"charges": "+1/-1", "above_valence_band_eV": 7.7, "below_conduction_band_eV": 1.69}]}, "ground_state": {"method": "r²SCAN", "program": "our DFT code", "energy_above_hull_meV_per_atom": 0, "magnetic_order": "none"}, "notes_on_the_results": {"notes": ["As the Fermi level rises through the gap, the defect's charge goes from +1 to −1. (+1/−1) lies 7.70 eV above the valence-band top and 1.69 eV below the conduction-band bottom. It takes more than one electron at once (negative U), and there the charge 0 lies 0.75 eV higher.", "Counting from the valence-band top, the study from r²SCAN's energies, in HSE06's gap of 6.8 eV, has (+1/0) at 5.17 eV; (0/−1) unsettled at 6.02 eV. That puts (+1/0) 1.66 eV below HSE06's conduction-band bottom. That study's energy at a charge of 0 isn't plain r²SCAN's, whose self-interaction tends to spread a carrier. The trapped electron's energy is taken from its orbital, as calculated in the same structure without that carrier. Not all of that study's levels are settled.", "At a charge of +1, it has 4 O at 1.53 to 1.56 Å, where Si had 4 O at 1.63 Å. At a charge of −1, it has 3 O at 1.63 to 1.66 Å, where Si had 4 O at 1.63 Å (of which 1 O is now 2.84 Å away), and lies 1.2 Å off the site.", "At a charge of +1, DD-RSH-CAM leaves a force of 1.0 eV/Å, net of any in the perfect cell, on an atom, so that state might gain up to some tenths of an eV by relaxing. With self-interaction taken out, the study in r²SCAN traps an electron 1.66 eV from the conduction-band bottom, at a charge of 0. Methods can differ by half an eV or more on such a carrier, even on one structure.", "Another form of this crystal is 2 meV per atom lower, so this one may be unstable to a distortion that this supercell can't hold."]}, "run_times": {"this_property": ["Our DFT code, r²SCAN DFPT permittivity and Born charges with their ground state (32 atoms, 24 k-points, further k-points of its own for the field's response): 13 s on 16 vCPUs (AMD EPYC).", "Our DFT code, RPA@r²SCAN dielectric matrix at one q-point with its ground state (32 atoms, 2 k-points, 1,427 empty bands, 150 eV screening cutoff): 48 s on 16 vCPUs (AMD EPYC).", "Our DFT code, DD-RSH-CAM single point (32 atoms, 16 k-points): 78 s on 16 vCPUs (AMD EPYC).", "Our DFT code, r²SCAN single point (32 atoms, 24 k-points): 11 s on 4 vCPUs (AMD EPYC).", "Our DFT code, HSE06 single point (32 atoms, 16 k-points): 43 s on 16 vCPUs (AMD EPYC).", "Our DFT code, r²SCAN single point with band energies (32 atoms, 54 k-points, bands at 4 k-points): 16 s on 4 vCPUs (AMD EPYC).", "Our DFT code, r²SCAN DFPT Γ-point phonons, permittivity and Born charges with their ground state (32 atoms, 24 k-points, further k-points of its own for the field's response): 50 s on 16 vCPUs (AMD EPYC).", "pydefect, finite-size charge corrections, 16 runs: 2 to 3 s each on 4 vCPUs (AMD EPYC), summing to 42 s.", "Its runs, timed or not, include those on the perfect crystal, and the semilocal search for the defect's structures."]}}